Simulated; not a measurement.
{"formula": "La4TiSn8", "space_group": "Pmm2", "property": "Mössbauer parameters", "of": {"nucleus": "119Sn"}, "method": {"name": "r²SCAN", "program": "dft", "known_error": "In our tests its isomer shifts missed 27 measured ones by 0.12 mm/s on average, and its splittings were typically a quarter off, and too large for tin(II)."}, "notes": ["The parameters are for atoms at rest. Velocities are for the γ ray of 23.87 keV. The splitting has the sign of eQVzz, for the excited level's tabulated quadrupole moment Q of −132 mb (Stone, IAEA, INDC(NDS)-0833, 2021). A site's number counts its element's sites in the structure's order.", "The hyperfine field rests on the calculated magnetic order, leaves out its orbital and dipolar parts, and isn't given as a value. At Sb in Pd₂MnSb it was 15% too large (Phys. Rev. C 13, OSTI 7362589).", "The isomer shift is against CaSnO₃ or SnO₂, from the density at the nucleus by a straight line that is fitted to the measured shifts of 27 sites. How well it ranks similar crystals hasn't been tested.", "Spin–orbit coupling is left out, which can move the gradients at and beside Sn. In our tests it moved some heavy elements' by next to nothing, and Bi's in Bi₂Se₃ by over half.", "The gradients are those of the magnetic state, whose order, uneven filling of the orbitals or slight distortion can give a site a gradient or an asymmetry that the structure's symmetry forbids.", "The remaining notes are on the crystal's structure and ground state.", "r²SCAN can give a metal moments that are too large, or that the real one lacks, and can choose the wrong order."], "caution": "The crystal's structure or ground state is in some doubt; see the notes after the results.", "structure": {"cell": {"a": 4.493, "b": 4.68, "c": 18.03}, "sites": [["La", "1a", 0, 0, 0], ["La", "1b", 0, 0.5, 0.4855], ["La", "1c", 0.5, 0, 0.2007], ["La", "1d", 0.5, 0.5, 0.7006], ["Ti", "1a", 0, 0, 0.7798], ["Sn", "1a", 0, 0, 0.3473], ["Sn", "1a", 0, 0, 0.6298], ["Sn", "1b", 0, 0.5, 0.1558], ["Sn", "1b", 0, 0.5, 0.8612], ["Sn", "1c", 0.5, 0, 0.5236], ["Sn", "1c", 0.5, 0, 0.8663], ["Sn", "1d", 0.5, 0.5, 0.0485], ["Sn", "1d", 0.5, 0.5, 0.3395]], "relaxed_in": "r²SCAN", "starting_structure": "a calculated one from the Alexandria database"}, "values": {"sites": {"Sn1": {"isomer_shift_mm_per_s": 2.27, "quadrupole_splitting_mm_per_s": 1.67, "Vzz_1e21_V_per_m2": -20.1, "asymmetry": 0.06, "Vzz_axis": "along c", "contact_hyperfine_field_T": null}, "Sn2": {"isomer_shift_mm_per_s": 1.87, "quadrupole_splitting_mm_per_s": -0.68, "Vzz_1e21_V_per_m2": 8.26, "asymmetry": 0.04, "Vzz_axis": "along a", "contact_hyperfine_field_T": null}, "Sn3": {"isomer_shift_mm_per_s": 2.22, "quadrupole_splitting_mm_per_s": 1.65, "Vzz_1e21_V_per_m2": -18.8, "asymmetry": 0.6, "Vzz_axis": "along b", "contact_hyperfine_field_T": null}, "Sn4": {"isomer_shift_mm_per_s": 2.11, "quadrupole_splitting_mm_per_s": -2.19, "Vzz_1e21_V_per_m2": 26.0, "asymmetry": 0.3, "Vzz_axis": "along a", "contact_hyperfine_field_T": null}, "Sn5": {"isomer_shift_mm_per_s": 2.33, "quadrupole_splitting_mm_per_s": 1.98, "Vzz_1e21_V_per_m2": -22.9, "asymmetry": 0.52, "Vzz_axis": "along b", "contact_hyperfine_field_T": null}, "Sn6": {"isomer_shift_mm_per_s": 2.15, "quadrupole_splitting_mm_per_s": -2.41, "Vzz_1e21_V_per_m2": 28.4, "asymmetry": 0.38, "Vzz_axis": "along b", "contact_hyperfine_field_T": null}, "Sn7": {"isomer_shift_mm_per_s": 2.13, "quadrupole_splitting_mm_per_s": 1.4, "Vzz_1e21_V_per_m2": -15.9, "asymmetry": 0.62, "Vzz_axis": "along b", "contact_hyperfine_field_T": null}, "Sn8": {"isomer_shift_mm_per_s": 2.28, "quadrupole_splitting_mm_per_s": 1.81, "Vzz_1e21_V_per_m2": -21.8, "asymmetry": 0.06, "Vzz_axis": "along c", "contact_hyperfine_field_T": null}}, "mean_isomer_shift_mm_per_s": 2.17}, "ground_state": {"method": "r²SCAN", "program": "dft", "energy_above_hull_meV_per_atom": 77, "magnetic_order": "antiferromagnetic", "kind_of_order_is_decided_in_this_method": false}, "notes_on_the_results": {"notes": ["At Sn1 the calculation gives a contact hyperfine field of size 0.8 T.", "At Sn2 the calculation gives a contact hyperfine field of size 6.8 T.", "At Sn3 the calculation gives a contact hyperfine field of size 3.2 T.", "At Sn4 the calculation gives a contact hyperfine field of size 6.1 T.", "At Sn5 the calculation gives a contact hyperfine field of size 1.3 T.", "At Sn6 the calculation gives a contact hyperfine field of size 5.6 T.", "At Sn7 the calculation gives a contact hyperfine field of size 3.7 T.", "At Sn8 the calculation gives a contact hyperfine field of size 1.2 T.", "By Löwdin's projections, Sn4's valence shell holds 1.45 s and 2.81 p electrons, of which the p orbital along the axis of Vzz holds 0.74 electrons, and the two across it 1.03 each on average; Sn5's valence shell holds 1.47 s and 2.67 p electrons, of which the p orbital along the axis of Vzz holds 1.09 electrons, and the two across it 0.79 each on average; Sn6's valence shell holds 1.44 s and 2.79 p electrons, of which the p orbital along the axis of Vzz holds 0.73 electrons, and the two across it 1.03 each on average. These counts move charge from anions to cations, so they compare only between sites with like neighbours, and to about 0.03 electron. In our tests such counts followed large changes of a gradient, but not always those of about 10%. In a few test crystals an s electron was worth about +3.6 mm/s of shift, and a p electron −0.4.", "The remaining notes are on the crystal's structure and ground state.", "The magnetic order is undecided, since the lowest states are too close to rank with confidence."]}, "run_times": {"this_property": ["r²SCAN single point with electric field gradients, 2 runs (26 atoms, spin-polarised): 2.6 min (80 k-points) and 8.1 min (128 k-points) on 16 vCPUs.", "r²SCAN single point (26 atoms, 128 k-points, spin-polarised): 15 min on 16 vCPUs (Intel Xeon).", "Together these used 6.9 vCPU-hours."]}}